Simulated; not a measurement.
{"formula": "ScTiNi4Ga2", "space_group": "P-6m2", "property": "plasma frequency and Fermi velocity", "method": {"name": "r²SCAN", "program": "The DFT code and BoltzTraP2 26.3.1", "known_error": "In our tests on 28 metals, its plasma frequencies missed the measured ones by 13% in the median and were mostly too high, most of all in the magnets Fe and FeSn, at 1.7 and 2.6 times the measured."}, "notes": ["BoltzTraP2 interpolated the bands from 150 irreducible k-points. The sums over the Fermi surface are at 300 K, without spin–orbit coupling. The plasma frequency is Drude's, unscreened. All electrons are taken to have one mean free path λ, which isn't calculated. Correlations that make electrons heavier are left out."], "structure": {"cell": {"a": 4.009, "c": 7.841}, "sites": [["Sc", "1a", 0, 0, 0], ["Ti", "1d", "1/3", "2/3", 0.5], ["Ni", "2g", 0, 0, 0.3442], ["Ni", "2h", "1/3", "2/3", 0.1771], ["Ga", "2i", "2/3", "1/3", 0.2577]], "relaxed_in": "r²SCAN", "starting_structure": "a calculated one from the Open Quantum Materials Database"}, "values": {"plasma_frequency_eV": 4.05, "rms_fermi_velocity_1e5_m_per_s": 3.39, "resistivity_times_mean_free_path_1e-16_ohm_m2": 11.0, "lowest_plasma_frequency_eV": 2.84, "highest_plasma_frequency_eV": 4.53, "resistivity_times_mean_free_path_along_best_axis_1e-16_ohm_m2": 8.88, "resistivity_times_mean_free_path_along_worst_axis_1e-16_ohm_m2": 20.7}, "ground_state": {"method": "r²SCAN", "program": "dft", "energy_above_hull_meV_per_atom": 36, "magnetic_order": "none"}, "notes_on_the_results": {"notes": ["The plasma frequency is 4.53 eV in the ab plane and 2.84 along c, with a root mean square of 4.05. On their own k-mesh, these sums have 0.75 states per eV and atom at the Fermi level.", "The resistivity times λ is 8.88 × 10⁻¹⁶ Ω m² in the ab plane and 20.7 along c, with a harmonic mean of 11.0."]}, "run_times": {"this_property": ["r²SCAN single point with band energies, 2 runs (8 atoms, 500 k-points): 19 s (bands at 76 k-points) and 25 s (bands at 150 k-points) on 4 vCPUs (AMD EPYC).", "r²SCAN single point with band energies (8 atoms, 500 k-points, bands at 320 k-points): 18 s on 16 vCPUs (AMD EPYC).", "BoltzTraP2, band interpolation and Boltzmann transport, 2 runs (8 atoms, 5 bands): 3 s (76 irreducible k-points) and 4 s (150 irreducible k-points) on 4 vCPUs (AMD EPYC).", "Together these used 8.2 vCPU-minutes."]}}